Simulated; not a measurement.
{"formula": "BaFe2Se3", "space_group": "Pmc2_1", "property": "the elastic constants, and the bulk, shear and Young's moduli, in a hybrid", "method": {"name": "small strains in a hybrid, starting from the crystal as relaxed in HSEsol", "program": "dft", "run_in": "HSEsol", "in_general": "The crystal is strained slightly along each independent direction, in the hybrid that relaxed it and its own magnetic order. Each cell's atoms are relaxed on a coarse k-mesh, and r²SCAN's change of stress on a fine one corrects for that, except in a magnetic or correlated insulator, or where a strain nearly closes r²SCAN's gap. The moduli are Hill's means at 0 K. The DFT code relaxes the crystal and each strained cell's atoms, and gives the stresses. Our own scripts combine them and fit the constants."}, "caution": "Some of these results are doubtful; see the notes after them.", "values": {"bulk_modulus_in_GPa": null, "shear_modulus_in_GPa": null, "Young's_modulus_in_GPa": null}, "structure": {"cell": {"a": 5.374, "b": 9.116, "c": 12.096}, "sites": [["Ba", "2a", 0, 0.2225, 0], ["Ba", "2b", 0.5, 0.2703, 0.3666], ["Fe", "4c", 0.2655, 0.1125, 0.679], ["Fe", "4c", 0.2667, 0.3985, 0.6974], ["Se", "2a", 0, 0.0627, 0.2747], ["Se", "2a", 0, 0.2708, 0.5663], ["Se", "2a", 0, 0.4854, 0.333], ["Se", "2b", 0.5, 0.0093, 0.0392], ["Se", "2b", 0.5, 0.2387, 0.8277], ["Se", "2b", 0.5, 0.4193, 0.0989]], "relaxed_in": "HSEsol", "starting_structure": "a measured one from the Crystallography Open Database"}, "notes_on_the_results": {"notes": ["There are no reliable elastic constants in HSEsol. A strained cell lies 0.5 meV per atom lower than it would if its stress were linear in the strain, so the stresses give no reliable elastic constants. That can happen where a strain lets an open shell's orbitals or spins settle into another state, or where the crystal is near an instability.", "A linear fit to the stresses all the same gives, in GPa, C₁₁ = 85.8, C₁₂ = 26.8, C₁₃ = 24.0, C₂₂ = 48.3, C₂₃ = 19.3, C₃₃ = 44.1, C₄₄ = 21.1, C₅₅ = 15.7, C₆₆ = 17.0 (atoms relaxed under strains of about 1%, x along a and y in the plane of a and b). Hill's mean of those gives a bulk modulus of 33.6 GPa and a shear modulus of 17.5 GPa. These numbers may be far off, and don't count as results."]}, "run_times": {"this_calculation": ["HSEsol relaxation in a fixed cell for the elastic constants, 6 runs (48 atoms, 3 k-points, spin-polarised): from 54 min (7 steps) to 2.8 h (11 steps) on 32 vCPUs, summing to 11 h.", "HSEsol relaxation in a fixed cell for the elastic constants, unconverged (48 atoms, 3 k-points, spin-polarised, 26 steps): 6.0 h on 32 vCPUs (AMD EPYC).", "HSEsol single point for the elastic constants (48 atoms, 3 k-points, spin-polarised): 21 min on 32 vCPUs (AMD EPYC).", "Together these used 562 vCPU-hours."]}}